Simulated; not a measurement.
{"material": "amorphous As₂₀Sb₂₀Te₆₀", "family": "chalcogenide glasses", "design": {"Ge": 0, "As": 20, "Sb": 20, "Si": 0, "Ga": 0, "chalcogens": {"Te": 100}}, "nominal_atomic_percent": {"As": 20, "Sb": 20, "Te": 60.0}, "method": "A learned potential (a NEP fitted to r²SCAN-D3) cooled 16 melts of about 400 atoms from 1400 K at 0.5 K/ps in LAMMPS. The melts were cooled under 0.1 GPa, which was then released. The densities and neighbours are the potential's, at 300 K, over the 16 that stayed amorphous. The mean coordination counts an atom's neighbours, which lie within 1.18 times the sum of the covalent radii. The neighbours are counted in the same way. The rest are means over small cells, which the potential quenched faster. r²SCAN-D3 in the DFT code relaxed the atoms without spin, in a cell whose volume the potential had set, and HSE06 was run on the result. A gap lies between a cell's highest filled and lowest empty levels at Γ. The gap without tail states leaves about four orbitals per hundred atoms out of each band. The formation energy is from the elements' crystals, with no correction. The quench is many orders of magnitude faster than any real melt's, and the glass has no hydrogen or pores, so a deposited film may be denser or lighter. This composition may crystallise or unmix when it is really melted. In tests r²SCAN-D3 lowered the potential's resting cells by 20 to 75 meV/atom, so the potential's structures are approximate. No glass with Sb and without Ge was compared with measurements. In such selenides this potential has given Sb four Se at 2.72 Å, where measured Ge–Ga–Sb–Se glasses have three at 2.58 Å, so this network may be its artefact.", "check_against_measurements": {"summary": "This method's density was compared with 44 bulk chalcogenide glasses. It was 5% low on average and 12% low at worst, and a change between any two was off by 4.4% (root mean square). Between like glasses of one series it did no better than keeping the volume of an atom constant. The error follows the composition, for a reason that is unchecked. Ge–As–Se glasses with at most 25% Ge and at least 60% Se were 6 to 10% too light and GeS₂ 12%, while selenides with 33 to 40% Ge were within 2%, glasses with Ga within about 3%, and tellurides 0 to 5% too light. The number density is the same quantity over the known mean mass, so it has the same errors. No deposited film was compared, and nor was any gap, formation energy or coordination number.", "properties": {"density": {"bar": "met", "least_change_taken_as_resolved": "13%"}, "number density": {"bar": "met", "least_change_taken_as_resolved": "13%"}}}, "density_g_per_cm3": {"mean": 5.794, "standard_error": 0.006}, "atoms_per_nm3": {"mean": 30.106, "standard_error": 0.031}, "mean_coordination": {"mean": 2.893, "standard_error": 0.012}, "formation_energy_ev_per_atom": {"mean": 0.054, "standard_error": 0.002}, "r2scan_gap_ev": {"mean": 0.461, "standard_error": 0.053}, "r2scan_gap_without_tail_states_ev": {"mean": 0.996, "standard_error": 0.03}, "hse06_gap_ev": {"mean": 0.651, "standard_error": 0.073}, "hse06_gap_without_tail_states_ev": {"mean": 1.281, "standard_error": 0.033}, "each_glass_density_g_per_cm3": [5.843, 5.798, 5.776, 5.793, 5.835, 5.744, 5.793, 5.767, 5.817, 5.788, 5.788, 5.786, 5.814, 5.784, 5.791, 5.787], "neighbours": {"As": {"As": {"number": 1.183, "distance_angstrom": 2.522}, "Sb": {"number": 0.212, "distance_angstrom": 2.796}, "Te": {"number": 1.699, "distance_angstrom": 2.697}}, "Sb": {"As": {"number": 0.212, "distance_angstrom": 2.796}, "Sb": {"number": 0.02, "distance_angstrom": 3.074}, "Te": {"number": 3.737, "distance_angstrom": 2.984}}, "Te": {"As": {"number": 0.566, "distance_angstrom": 2.697}, "Sb": {"number": 1.246, "distance_angstrom": 2.984}, "Te": {"number": 0.655, "distance_angstrom": 2.958}}}, "small_cells": {"asked": 6, "relaxed": 6, "with_hse06": 6, "whose_relaxation_ended_early": 0, "with_crystalline_order": 0}, "run_times": ["a learned potential's quench at 0.5 K/ps in LAMMPS, 4 melts to a run, 4 runs (400 atoms): 4,935 to 5,961 s each on 4 vCPUs (AMD EPYC).", "a learned potential's quench of 6 small cells in LAMMPS (80 atoms): 234 s on 4 vCPUs (AMD EPYC).", "r²SCAN-D3 relaxation, 6 runs (80 atoms): 276 to 518 s each on 16 vCPUs (AMD EPYC).", "r²SCAN-D3 single point, 6 runs (80 atoms): 13 to 16 s each on 16 vCPUs (AMD EPYC, Intel Xeon).", "HSE06 single point, 6 runs (80 atoms): 39 to 51 s each on 16 vCPUs (AMD EPYC)."]}